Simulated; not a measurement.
{"formula": "V4GeSiC2", "space_group": "P-6m2", "property": "electric field gradients and quadrupole couplings", "method": {"name": "r²SCAN", "program": "dft", "known_error": "In our tests on 74 crystals, 83 quadrupole couplings of various elements lay typically 10% from the measured ones, and within 25% four times in five, though small ones can be far off."}, "notes": ["The gradients are for atoms at rest. Vzz is the tensor's principal value of largest size. A coupling is the size of eQVzz/h, for the isotope's tabulated quadrupole moment Q (Stone, IAEA, INDC(NDS)-0833, 2021). A site's number counts its element's sites in the structure's order."], "caution": "Some of these results are doubtful; see the notes after them.", "structure": {"cell": {"a": 2.975, "c": 11.957}, "sites": [["V", "2g", 0, 0, 0.3452], ["V", "2h", "1/3", "2/3", 0.1629], ["Ge", "1a", 0, 0, 0], ["Si", "1d", "1/3", "2/3", 0.5], ["C", "2i", "2/3", "1/3", 0.2531]], "relaxed_in": "r²SCAN", "starting_structure": "a calculated one from the Open Quantum Materials Database"}, "values": {"sites": {"V1": {"Vzz_1e21_V_per_m2": -0.03}, "V2": {"Vzz_1e21_V_per_m2": 0.38, "asymmetry": 0.0, "Vzz_axis": "along c", "isotope": "51V", "quadrupole_coupling_size_MHz": 0.478, "highest_NQR_line_MHz": 0.102}, "Ge": {"Vzz_1e21_V_per_m2": -17.4, "asymmetry": 0.0, "isotope": "73Ge", "quadrupole_coupling_size_MHz": 82.3, "highest_NQR_line_MHz": 13.7}, "Si": {"Vzz_1e21_V_per_m2": -6.55, "asymmetry": 0.0}, "C": {"Vzz_1e21_V_per_m2": 0.01}}}, "ground_state": {"method": "r²SCAN", "program": "dft", "energy_above_hull_meV_per_atom": 32, "magnetic_order": "none"}, "notes_on_the_results": {"notes": ["By Löwdin's projections, V1's d orbitals hold 3.97 electrons, and dxy + dx²−y² − (dxz + dyz)/2 − dz² is −0.07, with z along the axis of Vzz; V2's d orbitals hold 3.94 electrons, and dxy + dx²−y² − (dxz + dyz)/2 − dz² is −0.05, with z along the axis of Vzz. These counts move charge from anions to cations, so they compare only between sites with like neighbours, and to about 0.03 electron. A positive imbalance makes Vzz more positive, but uneven p orbitals, which aren't counted, often outweigh it.", "At Ge, Si and C, a coarser mesh of k-points may change the gradient by up to a quarter, or by 0.04 × 10²¹ V/m² where it is small.", "At V1 the asymmetry comes out as 0.00, with Vzz along c, and 51V's coupling and highest NQR line as 0.04 and 0.009 MHz. Only Vzz is given as a value, and it shows only that the gradient is near zero, since in a metal so small a one may be mostly the k-mesh's noise.", "At C the asymmetry comes out as 0.00. Only Vzz is given as a value, and it shows only that the gradient is near zero, since in a metal so small a one may be mostly the k-mesh's noise."]}, "run_times": {"this_property": ["r²SCAN single point with electric field gradients (8 atoms, 5,103 k-points): 13 s on 16 vCPUs (AMD EPYC).", "r²SCAN single point with electric field gradients (8 atoms, 2,646 k-points): 28 s on 4 vCPUs (AMD EPYC).", "r²SCAN single point (8 atoms, 1,445 k-points): 22 s on 4 vCPUs (AMD EPYC).", "Together these used 6.8 vCPU-minutes."]}}